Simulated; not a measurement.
{"reaction": "[Hg(H₂O)₆]²⁺ + SO₄²⁻ ⇌ [Hg(SO₄)(H₂O)₅] + H₂O", "what": "Binding of SO₄²⁻, to give Hg(II) with 1 × sulfate, at a net charge of 0", "ligand": {"name": "sulfate", "as_a_neutral_molecule": "H₂SO₄", "SMILES_without_its_movable_protons,_and_with_its_donors_numbered": "[O-:1]S([O-:2])(=[O:3])=[O:4]"}, "about": "An equilibrium in water at 25 °C and infinite dilution, of the sort that decides what wet etches, cleans and polishes dissolve and keep in solution. A complex here has one central atom, and is given in its lowest form found, with whatever number of bound waters that has. Ions and ligands are crossed to fill series, so many of these species would really precipitate, polymerise or react further, or form too slowly to be seen, and none of that is considered.", "series": ["Binding of SO₄²⁻, to give M(II) with 1 × sulfate, at a net charge of 0", "Binding of L, with a charge of −2, to give Hg(II) with 1 × L, at a net charge of 0", "Binding of SO₄²⁻, to give Hg(II) with n × sulfate, at a net charge of +2 − 2n"], "method": {"solvent": "There are two models of the water, both inside a continuum. The fuller one gives each solute 12 explicit outer waters, beyond any that are bound to its centre. The other has no outer waters. The continuum has no hydrogen bonds, and hydrates small or highly charged ions too weakly, so without outer waters a reaction that neutralises charge is often too favourable by many powers of ten.", "structures": "The learned potential OrbMol-v2, with a cheap continuum and corrections from DFT, searched the number of bound waters, the donors, the protons' places, the shape and the conformation. The lowest forms were then relaxed in B3LYP-D4 by PySCF, in C-PCM water with SMD's radii, with def2-SVP on H to F, def2-TZVP on heavier atoms (less the main groups' f functions), and diffuse functions on N, chalcogens and halogens. They were ranked by their free energy in ωB97M-V, the main method, less 8 kJ/mol for each bound water, which is our estimate of its gain from outer waters. The lowest was given outer waters, as were any close second and any likely form with one or two more bound waters, which may last only among outer ones. The lowest of those was then taken, by that method and the potential's vibrations, or by DFT's own where those were in doubt. It's used in every method. The model with no outer waters uses the form from which that cluster was begun, which needn't be its own lowest. Except under its clusters, a species is described below as it is with no outer waters.", "outer_waters": "The learned potential searched about 250 arrangements of the outer waters on that form, and B3LYP-D4 relaxed the whole of the likeliest cluster in which the solute keeps its protons and ligands. Its vibrations are from one-sided differences of DFT's forces, less the potential's estimate of their anharmonic error. A solute X has the chemical potential of X(H₂O)₁₂, less that of (H₂O)₁₂ at a twelfth of the liquid's concentration. One minimum so stands for the liquid's many arrangements. Bound waters may come off as it relaxes, which leaves more than 12 outer ones, and those further ones are subtracted at water's own chemical potential. The solute's conformation isn't searched again among the waters, so it may keep an inner hydrogen bond that they would really open. A free ligand, or an ion with only water's ligands, usually has the mean of two or three independent searches. Any CCSD(T) value with outer waters is ωB97M-V's, plus what CCSD(T) changes in the reaction without them, in which each proton is for this counted as H₃O⁺ less H₂O. There is none if a species has another form among the waters.", "free_energies": "All methods share the terms for nuclear motion: a rigid rotor with B3LYP-D4's unscaled harmonic vibrations, from differences of its forces, with Grimme's free-rotor entropy for modes under about 100 cm⁻¹. Small imaginary wavenumbers, which waters' nearly free turns often give, count as real. The terms include the spin's multiplicity and the symmetry number, which for a complex and its clusters is that of its donors on the nearest ideal polyhedron, halved if it's chiral and its ligand isn't. A linear complex has the whole molecule's, if that is larger. Other forms, conformers and orbital degeneracy aren't counted. Solutes are at 1 mol/L, and water is the pure liquid.", "energies": "Final energies are single points by PySCF, in the def2-TZVPD basis with density fitting, in SMD's continuum of water at 25 °C, with SMD18's radii for Br and I and at least 2 Å for each metal. Elements past Kr have def2's scalar-relativistic core potentials, and there is no other relativity, no spin–orbit coupling and no counterpoise correction. The second continuum is C-PCM, with 1.2 times the van der Waals radii (1.32 Å for H, and at least 2.4 Å for metals) and no surface tensions. The values in a vacuum are on the same structures. There most ions with two or more negative charges don't bind their last electrons, which only the basis holds in. CCSD(T) is a composite estimate of its basis limit in a vacuum, with ωB97M-V's solvation energy added: Hartree–Fock in quadruple zeta, MP2's correlation extrapolated from triple and quadruple zeta (both by PySCF), and Psi4's DLPNO-CCSD(T) less its local MP2 in triple zeta, with its normal cut-offs, but for a tight one on pairs and looser ones on triples. The bases are jun-cc-pV(n+d)Z for H, B to F and Al to Cl, cc-pwCVnZ for the d block, and aug-cc-pwCVnZ less its highest diffuse shell for the heavier p block, with core potentials from Cu on. The d block's outer cores and the heavier p block's d shells are correlated, and other cores are frozen. On 14 small reactions of ours, the local approximation was 0.014 eV (0.6% of their mean size) from canonical CCSD(T) on average, and at most 0.04 eV (3%), and bound every complex a little too weakly.", "water": "With outer waters, a water molecule's chemical potential is the step from (H₂O)₁₂ to (H₂O)₁₃, by the means of about 16 searches of each. Without them, it's that of one molecule in the continuum, at 55.34 mol/L.", "properties": "Charges, spins and Wiberg's bond orders are of ωB97M-V's orbitals in SMD, in intrinsic atomic orbitals that are built on the free atoms' Hartree–Fock orbitals. The frontier levels are that calculation's too, where the lowest empty one is often a diffuse state, and the dipole is about the centre of mass.", "tests": "Of 464 species that were searched again with twice the starts, 13 came out over 14 kJ/mol lower with outer waters, which is 2.5 powers of ten in a constant, and 13 as much higher. The largest fall was 25 kJ/mol. Of 925 searches of outer waters on ions that had several, 1 ended over 25 kJ/mol above their middle one, or the lower of two. Such a stray is left out, but wouldn't be noticed in a complex with a ligand, which nearly always has only one. In 189 reactions with no outer waters, ωB97M-V/def2-QZVPPD was 2.9 kJ/mol from the main method on average (4.2% of their free energies' mean size). In 189 reactions with no outer waters, ωB97M-V by Psi4 was 0.9 kJ/mol from the main method on average (1.3% of their free energies' mean size).", "runs": "The runs below include those on rival forms, whose warnings needn't apply to the forms that are used."}, "results": [{"model": "with 12 outer waters", "equation": "[Hg(H₂O)₆]²⁺ + SO₄²⁻ ⇌ [Hg(SO₄)(H₂O)₅] + H₂O", "known_error": "Against 553 binding constants that were measured, or follow from measured constants, ωB97M-V's values with 12 outer waters were 2.5 powers of ten off on average (50% of their mean size), with a mean error of +1.8. The other methods' average misses were: PBE0-D3(BJ) 3.3, r²SCAN-D4 2.9, CCSD(T) 2.5 (on 131). Between like-charged cases that differ only in the ion or the ligand, the 2741 changes were off by 67% of their measured mean size, and 92% of the 1754 of a power of ten or more had the right sign. Within one oxidation state, the 2708 changes were off by 67% of their measured mean size, and 92% of the 1736 of a power of ten or more had the right sign. The check of ωB97M-V, whose marks were 2 powers of ten, 50% and 85%, was missed. For the 270 with a ligand that we class, like this one, as binding by one donor, the mean error was +0.3, with a standard deviation of 1.9. For the 77 with this case's charges, the mean error was +2.1, with a standard deviation of 2.1. For the 16 with this ion, the mean error was +0.4, with a standard deviation of 3.3. For the 24 with this ligand, the mean error was +0.9, with a standard deviation of 1.7.", "scatter": "Independent searches of one solute's outer waters scatter by about 6 kJ/mol, which here is a standard deviation of about 1.4 in the value.", "log₁₀ K of binding": {"ωB97M-V": 2.3, "PBE0-D3(BJ)": 2.2, "r²SCAN-D4": 2.3, "CCSD(T)": 4.2}, "agreement": "The 4 methods agree in sign, and span 2.0, or 87% of ωB97M-V's value. They share the structures and the model of the water, whose errors aren't in that spread."}, {"model": "with no outer waters", "equation": "[Hg(H₂O)₆]²⁺ + SO₄²⁻ ⇌ [Hg(SO₄)(H₂O)₅] + H₂O", "known_error": "Against 553 binding constants that were measured, or follow from measured constants, ωB97M-V's values with no outer waters were 9.3 powers of ten off on average (185% of their mean size), with a mean error of +9.3. The other methods' average misses were: PBE0-D3(BJ) 10.0, r²SCAN-D4 10.1, LC-ωPBE-D3(BJ) 10.4, CCSD(T) 9.1 (on 188). Between like-charged cases that differ only in the ion or the ligand, the 2741 changes were off by 121% of their measured mean size, and 93% of the 1754 of a power of ten or more had the right sign. Within one oxidation state, the 2708 changes were off by 120% of their measured mean size, and 93% of the 1736 of a power of ten or more had the right sign. The check of ωB97M-V, whose marks were 2 powers of ten, 50% and 85%, was missed. For the 270 with a ligand that we class, like this one, as binding by one donor, the mean error was +6.9, with a standard deviation of 5.1. For the 77 with this case's charges, the mean error was +10.2, with a standard deviation of 3.4. For the 16 with this ion, the mean error was +5.6, with a standard deviation of 5.1. For the 24 with this ligand, the mean error was +8.6, with a standard deviation of 3.5.", "log₁₀ K of binding": {"ωB97M-V": 10.3, "PBE0-D3(BJ)": 11.4, "r²SCAN-D4": 12.2, "LC-ωPBE-D3(BJ)": 10.2, "CCSD(T)": 12.2}, "agreement": "The 5 methods agree in sign, and span 2.0, or 19% of ωB97M-V's value. They share the structures and the model of the water, whose errors aren't in that spread.", "in_another_continuum": {"ωB97M-V in C-PCM": 17.0}}], "free_energy's_parts_kJ_per_mol": {"ωB97M-V energy in a vacuum": -1629.6, "ωB97M-V SMD solvation": 1548.2, "B3LYP-D4 nuclear motion, with spin and symmetry": 22.9, "total with no outer waters": -58.6, "ωB97M-V change to the model with outer waters": 45.7, "total with 12 outer waters": -12.9}, "species": [{"species": "[Hg(H₂O)₆]²⁺", "spin": "singlet", "coordination_number": 6, "shape": "octahedral", "bonds_to_the_centre": [{"donor": "H₂O", "B3LYP-D4_lengths_Å": [2.402, 2.407, 2.409, 2.412, 2.415, 2.415], "ωB97M-V_bond_orders": [0.13, 0.12, 0.12, 0.12, 0.12, 0.12]}], "ωB97M-V_charges_e": {"Hg": 1.53, "H₂O, on average": 0.08}, "most_positive_proton": {"on": "O", "ωB97M-V_charge_e": 0.434, "B3LYP-D4_bond_length_Å": 0.972}, "ωB97M-V_levels_eV": {"highest filled": -11.367, "lowest empty": -0.404}, "ωB97M-V_dipole_D": 6.81, "ωB97M-V_SMD_solvation_energy_kJ_per_mol": -915.9, "CCSD_T1_diagnostic": 0.012, "B3LYP-D4_zero_point_energy_kJ_per_mol": 376.8, "B3LYP-D4_symmetric_stretch_of_the_bonds_to_the_centre_cm⁻¹": 297, "symmetry_number": 24, "searched": {"relaxations by the learned potential": 264, "constitutions ranked by DFT": 12, "forms that DFT began to relax": 9}, "other_forms": [{"form": "[Hg(H₂O)₇]²⁺", "spin": "singlet", "shape": "capped octahedral", "donors": {"H₂O": 7}, "free_energy_above_it_with_no_outer_waters_kJ_per_mol": {"ωB97M-V": 3.3, "PBE0-D3(BJ)": 9.0, "r²SCAN-D4": 0.2, "LC-ωPBE-D3(BJ)": 9.9}}, {"form": "[Hg(H₂O)₅]²⁺", "spin": "singlet", "shape": "trigonal bipyramidal", "donors": {"H₂O": 5}, "free_energy_above_it_with_no_outer_waters_kJ_per_mol": {"ωB97M-V": 6.7, "PBE0-D3(BJ)": 5.3, "r²SCAN-D4": 10.8, "LC-ωPBE-D3(BJ)": 2.3}}], "forms_compared_with_outer_waters": {"about": "Each is from its own search, and as DFT left it. Their free energies are by ωB97M-V and the learned potential's vibrations, and are unsure by about 10 kJ/mol. ", "forms": [{"form": "[Hg(H₂O)₆]²⁺", "spin": "singlet", "shape": "octahedral", "donors": {"H₂O": 6}, "free_energy_kJ_per_mol": 0}, {"form": "[Hg(H₂O)₇]²⁺", "spin": "singlet", "shape": "capped octahedral", "donors": {"H₂O": 7}, "free_energy_kJ_per_mol": 2}]}, "its_clusters_with_outer_waters": [{"hydrogen_bonds_given_to_the_outer_waters": 11, "hydrogen_bonds_taken_from_them": 4, "ωB97M-V_charge_on_them_e": 0.54, "B3LYP-D4_bonds_to_the_centre_Å": {"H₂O": [2.386, 2.406, 2.412, 2.422, 2.432, 2.455]}, "ωB97M-V_chemical_potential_less_that_with_no_outer_waters_kJ_per_mol": -19.4}, {"hydrogen_bonds_given_to_the_outer_waters": 11, "hydrogen_bonds_taken_from_them": 3, "ωB97M-V_charge_on_them_e": 0.63, "B3LYP-D4_bonds_to_the_centre_Å": {"H₂O": [2.362, 2.407, 2.408, 2.448, 2.449, 2.476]}, "ωB97M-V_chemical_potential_less_that_with_no_outer_waters_kJ_per_mol": -22.4}]}, {"species": "SO₄²⁻", "spin": "singlet", "ωB97M-V_most_negative_donor's_charge_e": -1.14, "ωB97M-V_levels_eV": {"highest filled": -9.054, "lowest empty": 1.174}, "ωB97M-V_dipole_D": 0.01, "ωB97M-V_SMD_solvation_energy_kJ_per_mol": -984.4, "CCSD_T1_diagnostic": 0.0166, "B3LYP-D4_zero_point_energy_kJ_per_mol": 39.5, "symmetry_number": 12, "searched": {"relaxations by the learned potential": 176, "constitutions ranked by DFT": 1, "forms that DFT began to relax": 1}, "its_clusters_with_outer_waters": [{"hydrogen_bonds_given_to_the_outer_waters": 0, "hydrogen_bonds_taken_from_them": 10, "ωB97M-V_charge_on_them_e": -0.57, "ωB97M-V_chemical_potential_less_that_with_no_outer_waters_kJ_per_mol": -30.4}, {"hydrogen_bonds_given_to_the_outer_waters": 0, "hydrogen_bonds_taken_from_them": 9, "ωB97M-V_charge_on_them_e": -0.55, "ωB97M-V_chemical_potential_less_that_with_no_outer_waters_kJ_per_mol": -24.2}, {"hydrogen_bonds_given_to_the_outer_waters": 0, "hydrogen_bonds_taken_from_them": 10, "ωB97M-V_charge_on_them_e": -0.57, "ωB97M-V_chemical_potential_less_that_with_no_outer_waters_kJ_per_mol": -30.1}]}, {"species": "[Hg(SO₄)(H₂O)₅]", "spin": "singlet", "coordination_number": 6, "shape": "octahedral", "opposite_each_other": ["H₂O and H₂O", "H₂O and H₂O", "H₂O and sulfuryl O of SO₄"], "bonds_to_the_centre": [{"donor": "sulfuryl O of SO₄", "B3LYP-D4_lengths_Å": [2.295], "ωB97M-V_bond_orders": [0.18]}, {"donor": "H₂O", "B3LYP-D4_lengths_Å": [2.389, 2.449, 2.449, 2.453, 2.456], "ωB97M-V_bond_orders": [0.13, 0.1, 0.12, 0.1, 0.11]}], "ωB97M-V_charges_e": {"Hg": 1.51, "SO₄": -1.69, "H₂O, on average": 0.04}, "most_positive_proton": {"on": "O", "ωB97M-V_charge_e": 0.435, "B3LYP-D4_bond_length_Å": 0.972}, "ωB97M-V_levels_eV": {"highest filled": -9.899, "lowest empty": -0.151}, "ωB97M-V_dipole_D": 24.57, "ωB97M-V_SMD_solvation_energy_kJ_per_mol": -321.3, "CCSD_T1_diagnostic": 0.0151, "B3LYP-D4_zero_point_energy_kJ_per_mol": 361.0, "symmetry_number": 4, "searched": {"relaxations by the learned potential": 220, "constitutions ranked by DFT": 26, "forms that DFT began to relax": 9}, "other_forms": [{"form": "[Hg(SO₄)(H₂O)₄]", "spin": "singlet", "shape": "trigonal bipyramidal", "donors": {"sulfuryl O of SO₄": 1, "H₂O": 4}, "free_energy_above_it_with_no_outer_waters_kJ_per_mol": {"ωB97M-V": 3.0, "PBE0-D3(BJ)": 0.1, "r²SCAN-D4": 4.6, "LC-ωPBE-D3(BJ)": -1.4}}, {"form": "[Hg(SO₄)(H₂O)₃]", "spin": "singlet", "shape": "seesaw", "donors": {"sulfuryl O of SO₄": 1, "H₂O": 3}, "free_energy_above_it_with_no_outer_waters_kJ_per_mol": {"ωB97M-V": 9.5, "PBE0-D3(BJ)": 4.0, "r²SCAN-D4": 13.0, "LC-ωPBE-D3(BJ)": -0.5}}], "B3LYP-D4_harmonic_wavenumbers_cm⁻¹": "23 26 30 42 48 61 64 70 78 85 88 118 124 136 154 196 211 225 229 239 281 385 389 430 439 443 446 469 491 501 504 512 551 576 590 598 886 905 912 980 1052 1131 1570 1571 1574 1582 1584 3233 3248 3737 3745 3746 3795 3796 3815 3823 3823", "B3LYP-D4_atoms_Å": "Hg 0.000 0.000 0.000; O -1.919 -2.588 -3.291; S -1.235 -2.342 -2.018; O -1.027 -0.841 -1.872; O 0.099 -3.000 -1.987; O -2.055 -2.810 -0.868; O -1.414 -1.468 1.357; O 1.726 -1.723 -0.286; O 1.272 0.891 1.814; O -1.593 1.770 0.570; O 1.128 1.675 -1.392; H 1.219 -2.309 -0.912; H -1.586 2.436 -0.137; H 1.284 1.292 -2.271; H -0.846 -2.010 1.928; H 0.707 0.964 2.602; H -1.709 -2.073 0.622; H 1.801 -2.230 0.538; H 2.016 1.837 -1.031; H 1.969 0.260 2.062; H -2.490 1.397 0.549", "its_clusters_with_outer_waters": [{"hydrogen_bonds_given_to_the_outer_waters": 9, "hydrogen_bonds_taken_from_them": 9, "ωB97M-V_charge_on_them_e": 0.09, "B3LYP-D4_bonds_to_the_centre_Å": {"sulfuryl O of SO₄": [2.249], "H₂O": [2.339, 2.461, 2.499, 2.505, 2.56]}, "ωB97M-V_chemical_potential_less_that_with_no_outer_waters_kJ_per_mol": -12.5}], "the_first_cluster's_B3LYP-D4_atoms_Å": "Hg 0.000 0.000 0.000; O -1.629 -2.164 -3.659; S -0.901 -2.155 -2.385; O -0.616 -0.696 -2.048; O 0.395 -2.865 -2.478; O -1.720 -2.714 -1.287; O -1.001 -1.208 1.897; O 1.467 -2.097 0.029; O 1.323 1.045 1.622; O -2.140 1.139 0.609; O 0.472 2.106 -1.271; H 1.326 -2.470 -0.867; H -2.235 1.917 0.012; H 0.511 1.899 -2.237; H -0.878 -0.628 2.667; H 0.662 1.240 2.333; H -0.523 -2.049 2.082; H 1.024 -2.732 0.644; H 1.351 2.450 -0.979; H 1.949 0.339 1.943; H -2.768 0.444 0.281; O -1.970 3.234 -1.145; H -1.002 3.024 -1.166; H -2.048 4.167 -0.896; O -2.177 -4.493 0.756; H -2.916 -3.963 1.136; H -1.963 -4.008 -0.069; O 2.572 -1.267 -3.312; H 1.816 -1.834 -3.050; H 3.309 -1.584 -2.770; O -3.620 -0.925 -0.396; H -2.905 -1.564 -0.623; H -3.921 -0.634 -1.289; O 3.088 -0.924 1.968; H 3.029 -1.510 2.738; H 2.695 -1.436 1.228; O -3.878 -0.326 -3.134; H -3.477 0.559 -3.288; H -3.184 -0.958 -3.407; O -4.292 -2.817 1.589; H -4.207 -2.102 0.921; H -4.107 -2.384 2.436; O 0.140 -3.664 1.843; H -0.702 -4.093 1.529; H 0.519 -4.237 2.526; O 2.758 2.805 0.034; H 2.336 2.292 0.759; H 2.799 3.718 0.357; O -0.920 1.407 3.101; H -1.508 1.466 2.314; H -1.172 2.134 3.689; O -2.657 2.157 -3.566; H -2.508 2.648 -2.721; H -3.114 2.775 -4.155; O 0.011 1.274 -3.846; H -0.161 0.438 -3.359; H -0.885 1.670 -3.910"}], "run_times": ["a search by a learned potential (OrbMol-v2, with a cheap continuum), with single points by B3LYP-D4 in C-PCM water in PySCF, 3 runs (3 to 19 atoms): 18 to 191 s each on 8 vCPUs (AMD EPYC).", "relaxation of the likeliest forms by B3LYP-D4 in C-PCM water, in PySCF, 5 runs (18 to 22 atoms): 217 to 1,313 s each on 8 vCPUs (AMD EPYC, Intel Xeon).", "a search by a learned potential (OrbMol-v2, with a cheap continuum), with single points and forces by B3LYP-D4 in C-PCM water in PySCF (22 atoms): 355 s on 8 vCPUs (AMD EPYC).", "relaxation of the likeliest forms by B3LYP-D4 in C-PCM water, in PySCF, 2 runs (3 to 5 atoms): 17 to 28 s each on 4 vCPUs (AMD EPYC).", "vibrations by B3LYP-D4 in C-PCM water, in PySCF, 2 runs (3 to 5 atoms): 5 to 33 s each on 4 vCPUs (AMD EPYC).", "def2-TZVPD single points in PySCF, in four functionals in SMD water, and in ωB97M-V also in C-PCM and a vacuum, 13 runs (3 to 22 atoms): 11 to 926 s each on 4 vCPUs (AMD EPYC, Intel Xeon).", "vibrations by B3LYP-D4 in C-PCM water, in PySCF, 8 runs (15 to 22 atoms): 173 to 585 s each on 16 vCPUs (AMD EPYC, Intel Xeon).", "a search of outer waters by a learned potential (OrbMol-v2, with a cheap continuum), 8 runs (41 to 58 atoms): 606 to 999 s each on 32 vCPUs (AMD EPYC, Intel Xeon).", "relaxation with outer waters by B3LYP-D4 in C-PCM water, in PySCF, 8 runs (41 to 58 atoms): 546 to 2,414 s each on 16 vCPUs (AMD EPYC, Intel Xeon).", "def2-TZVPD single points in PySCF, in three functionals in SMD water, 3 runs (57 to 58 atoms): 706 to 980 s each on 32 vCPUs (AMD EPYC).", "def2-TZVPD single points in PySCF, in three functionals in SMD water, 5 runs (41 to 55 atoms): 486 to 1,206 s each on 16 vCPUs (AMD EPYC, Intel Xeon).", "vibrations with outer waters by B3LYP-D4 in C-PCM water, in PySCF, 10 runs (41 to 57 atoms): 1,433 to 2,951 s each on 32 vCPUs (AMD EPYC, Intel Xeon).", "a search by a learned potential (OrbMol-v2, with a cheap continuum), with single points and forces by B3LYP-D4 in C-PCM water in PySCF (21 atoms): 345 s on 16 vCPUs (AMD EPYC)."]}